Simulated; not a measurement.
{"formula": "SrRh2Al10", "space_group": "Cmcm", "property": "optical response and colour of a metal", "method": {"name": "r²SCAN", "program": "dft", "known_error": "In our tests on 21 metals, its reflectance near 633 nm missed the measured one by 4 percentage points in the median, but by 19 to 28 in copper, TiN and AuAl₂, and in an earlier test by 38 in VN."}, "notes": ["The spectrum is that of independent particles, without local fields or spin–orbit coupling. The free electrons' damping isn't calculated, but taken as 0.1 eV. The transitions between bands are smeared by 0.1 eV, and their lifetimes, which would smooth peaks and dips, are left out.", "A reflectance is a flat surface's at normal incidence, and the colour is that of its mirror reflection in daylight. They and ε are means over polarisations. The film is free-standing and has that mean ε, and the sunlight is AM1.5G. The sphere is far smaller than the wavelength, and a value for a range is a mean over photon energy.", "The lowest plasmon is taken as the first energy at which ε₁ rises through zero with an ε₂ under 2, or under 5 if that zero is sharp. The strongest peak of energy loss can lie far higher. Over 8 eV ε₁ often grazes zero, so the plasmon can be many eV wide, and another zero could have counted. Its energy hasn't been tested against measurement."], "values": {"unscreened_plasma_energy_of_free_electrons_eV": 2.81, "least_unscreened_plasma_energy_over_polarisations_eV": 2.65, "polarisation_of_plasmon_and_onset": "none, as they are those of the mean ε", "lowest_plasmon_eV": 16.18, "interband_onset_eV": null, "reflectance_percent": {"450 nm": 62, "550 nm": 63, "633 nm": 62, "650 nm": 62}, "permittivity_at_633_nm": {"ε1": 1.6, "ε2": 37}, "interband_ε2": {"0.5 eV": 52, "0.75 eV": 48, "1 eV": 38, "1.25 eV": 37, "1.5 eV": 37, "2 eV": 36, "3 eV": 19, "5 eV": 8.0}, "colour_CIELAB": {"L*": 83, "a*": 0, "b*": 1, "C*": 1}, "sunlight_absorbed_by_an_opaque_piece_percent": 38, "daylight_through_a_10_nm_film_percent": 13, "width_of_hyperbolic_range_eV": 0.0, "absorption_of_a_small_sphere_in_water_um2_per_um3": {"400 to 700 nm": 10, "700 to 1350 nm": 3.2}, "mean_interband_ε2_from_800_to_2500_nm": 42}, "structure": {"cell": {"a": 9.096, "b": 10.348, "c": 9.139}, "sites": [["Sr", "4c", 0, 0.1223, 0.25], ["Rh", "8d", 0.25, 0.25, 0], ["Al", "8e", 0.2268, 0, 0], ["Al", "8f", 0, 0.1628, 0.6021], ["Al", "8f", 0, 0.3802, 0.0543], ["Al", "8g", 0.1464, 0.6268, 0.25], ["Al", "8g", 0.2285, 0.3655, 0.25]], "relaxed_in": "r²SCAN", "starting_structure": "a calculated one from the Alexandria database"}, "ground_state": {"method": "r²SCAN", "program": "dft", "energy_above_hull_meV_per_atom": 0, "magnetic_order": "none"}, "notes_on_the_results": {"notes": ["The free electrons' plasma energy is 2.81 eV (2.9 along a, 2.7 along b and 2.9 along c). The mean ε₁ first rises through zero at 0.46 eV, but with an ε₂ of 63 that is too damped to count as a plasmon. The lowest zero that is sharp, or has little loss, is the plasmon at 16.18 eV.", "The mean ε₂ of the transitions between bands is already over 1 at 0.3 eV, the lowest energy that is looked at, so no onset is given. A clear window, in which it stays under 1 just above the plasmon, is looked for only where the plasmon lies under 5 eV.", "At 633 nm, by axis, ε is 5.1 + 35i along a, −1.6 + 35i along b and 1.2 + 40i along c. Depending on the polarisation, it reflects 60% along a, 63% along b and 64% along c, a contrast of 4 points.", "The absorption of a small sphere of it in water has no strong, clear peak between 0.5 and 5 eV, but rises to 63 μm² per μm³ by 5 eV. The sphere's plasmon needs ε₁ near −3.5 and a small ε₂.", "From 1.89 eV to 2.11 eV, ε₁ is negative for one polarisation and positive for another, and that is the widest of several such stretches. But to count as hyperbolic it has to be larger in size than ε₂ in both, and no such range is 0.05 eV wide. Within that stretch it comes nearest at 2.03 eV, where ε is 2.5 + 35i along a, −2.2 + 33i along b and −1.8 + 39i along c."]}, "run_times": {"this_property": ["r²SCAN single point with independent-particle optics (26 atoms, 150 k-points, 75-point k-mesh for the optics, 233 bands, k·p interpolation between the k-points): 77 s on 16 vCPUs (AMD EPYC)."]}}